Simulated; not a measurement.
{"formula": "MgTiO3", "space_group": "R-3", "property": "the electronic and static permittivities, Born charges and optical vibrations at Γ", "method": {"name": "the dielectric response, starting from the crystal as relaxed in revPBE", "program": "our DFT code", "run_in": "revPBE", "as_run": ["Our DFT code calculated the response to a field and the vibrations at Γ by perturbation theory in revPBE, for the relaxed crystal."], "by_quantity": ["birefringence: revPBE, of the electrons alone, at long wavelengths; in size", "refractive index: revPBE, of the electrons alone, at long wavelengths"], "in_general": "Perturbation theory gives the electronic permittivity and, except in most magnets, the Born charges. Where it can't take the ground state's functional, another stands in. Harmonic vibrations give the ions' part. Against measurements, r²SCAN's electronic permittivity was typically 5% off (HSE06's 2%), at worst 31% high or 66% low, and the top frequency 3%. Across 120 crystals, r²SCAN's static permittivity was typically 4% off below 20, and 21% above. Our DFT code gives the electrons' response and force constants. A repeat uses VASP. Our own scripts take slopes where runs give only forces or Berry phases, impose symmetry and sum rules, find the modes, and apply Gonze and Lee's formulas."}, "notes": ["Our DFT code calculated the response to a field and the vibrations at Γ by perturbation theory in revPBE, for the relaxed crystal."], "values": {"electronic_permittivity": 4.67, "static_permittivity": 21.1, "refractive_index": 2.161, "birefringence": 0.299, "lowest_optical_vibration_at_Γ_in_cm⁻¹": 206, "highest_vibration_at_Γ_without_the_longitudinal_shift_in_cm⁻¹": 680, "highest_vibration_at_Γ_with_the_longitudinal_shift_in_cm⁻¹": 768}, "structure": {"cell": {"a": 5.129, "c": 14.16}, "sites": [["Mg", "6c", 0, 0, 0.1452], ["Ti", "6c", 0, 0, 0.3568], ["O", "18f", 0.0156, 0.3718, 0.9203]], "relaxed_in": "revPBE", "starting_structure": "a measured one from the Crystallography Open Database"}, "notes_on_the_results": {"notes": ["Electronic permittivity ε∞, with the ions held: 5.09 in the plane of a and b and 3.83 along c, with a mean of 4.67. Well below the gap and above the vibrations, the mean gives a refractive index of 2.161, and the birefringence is 0.299, with the lower index for a field along c.", "Born charges in e, as means over directions: Mg +2.46 (principal values +2.32, +2.32 and +2.74), Ti +4.59 (principal values +2.79, +5.49 and +5.49), O −2.35 (principal values −3.66, −2.11 and −1.28).", "Static permittivity, with the ions free and the cell held: 25.0 in the plane of a and b and 13.3 along c, with a mean of 21.1. Of the 16.4 that the ions add to the mean, 5.10 comes from the vibration at 293 cm⁻¹ (kinetic energy 59% Mg and 33% O), 5.02 from that at 237 cm⁻¹ (49% O, 32% Ti and 19% Mg) and 2.50 from that at 280 cm⁻¹ (51% O and 48% Mg). The polar vibrations' mean frequency, weighted by what each adds and taken over inverse squares, is 288 cm⁻¹.", "Optical vibrations at Γ, without the longitudinal shift, run from 206 to 680 cm⁻¹, and number 27. The lowest one's kinetic energy is 71% Ti and 27% Mg, and the highest one's 98% O. With the field that a long polar wave brings, the highest frequency in any direction is 768 cm⁻¹, and that vibration's kinetic energy is 67% O and 27% Ti."]}, "run_times": {"this_calculation": ["Our DFT code, revPBE DFPT Γ-point phonons, permittivity and Born charges with their ground state (10 atoms, 98 k-points, 128-point k-mesh for the field's response in a reduced basis): 49 s on 16 vCPUs (Intel Xeon)."]}}